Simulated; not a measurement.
{"formula": "CaAs", "space_group": "P-62m", "property": "relaxed structure and formation energy", "method": {"name": "r²SCAN+rVV10", "program": "dft", "known_error": "On compounds with a large volume per atom in our tests, it missed measured formation enthalpies by 0.06 eV per atom and volumes by 1.7% on average. Its competing phases and elements may have used one too. Put on one zero, their energies agreed within 0.13 meV per atom in nine of ten, but about one magnetic run in fifty ended in another state."}, "notes": ["A learned potential took the relaxation's first steps, and DFT finished it. No distortion of lower symmetry was looked for, except any that an order of spins or orbitals brings, so the crystal may be unstable against one.", "The hull is built from a list of measured and predicted phases of these elements, in the same method. Most of those were relaxed by a learned potential and then loosely by DFT, which in a few left the potential's cell as it was.", "A label such as Ca1 counts that element's sites, in the structure's order.", "The formation energy is relative to fcc Ca and grey As."], "caution": "Some of these results are doubtful; see the notes after them.", "structure": {"cell": {"a": 7.831, "c": 5.884}, "sites": [["Ca", "3f", 0.3156, 0, 0], ["Ca", "3g", 0.6496, 0, 0.5], ["As", "2e", 0, 0, 0.2879], ["As", "4h", "1/3", "2/3", 0.2171]], "relaxed_in": "r²SCAN+rVV10", "before_relaxation": {"source": "a measured one from the Crystallography Open Database", "space_group": "P-62m", "cell": {"a": 7.858, "c": 5.921}, "sites": [["Ca", "3f", 0.31, 0, 0], ["Ca", "3g", 0.645, 0, 0.5], ["As", "2e", 0, 0, 0.29], ["As", "4h", "1/3", "2/3", 0.21]]}}, "values": {"formation_energy_eV_per_atom": -1.292, "energy_above_hull_meV_per_atom": 0, "cohesive_energy_eV_per_atom": 3.93, "band_gap_eV": 0.07, "gap_is_direct": false, "least_direct_gap_eV": 1.23, "density_g_per_cm3": 3.67, "volume_Å3_per_atom": 26.04, "magnetic_order": "none", "dimensions_of_bonding": 3, "is_polar": false, "nearest_neighbours_Å": {"As–As": 2.5, "Ca–As": 2.97}, "neighbours": {"Ca1": "6 As (4 at 2.97 and 2 at 3.00 Å)", "Ca2": "6 As (2 at 3.01 and 4 at 3.04 Å)", "As1": "1 As at 2.50 Å and 6 Ca (3 at 3.00 and 3 at 3.01 Å)", "As2": "1 As at 2.56 Å and 6 Ca (3 at 2.97 and 3 at 3.04 Å)"}, "shortest_distances_of_other_pairs_Å": {"Ca–Ca": 3.94}, "lowest_mixture_of_other_formulas": [{"formula": "Ca5As4", "space_group": "Cmce", "share_of_atoms": 0.562, "formation_energy_eV_per_atom": -1.366, "structure_is_by_analogy": true}, {"formula": "Ca3As4", "space_group": "Fdd2", "share_of_atoms": 0.438, "formation_energy_eV_per_atom": -1.117, "structure_is_by_analogy": true}], "energy_above_that_mixture_meV_per_atom": -35}, "measured": ["Measured at an unlisted temperature: a = 7.858 Å and c = 5.921 Å (Iandelli and Franceschi, Journal of the Less-Common Metals 30, 211, 1973; COD 1537450). The relaxed volume is 1.3% smaller. In the measured cell, the relaxed fractional coordinates put every atom within 0.05 Å of its measured place. One As atom's nearest As in the measured crystal lies at 2.49 Å, and in the relaxed one those two lie 2.55 Å apart. Either the calculation or the measurement may be at fault, since published coordinates are often much less sure than the cell.", "Measured: volume 26.39 Å³/atom (diffraction)."], "notes_on_the_results": {"notes": ["With a gap as narrow as this crystal's, r²SCAN+rVV10 can put the wrong valley lowest, as it does in Ge.", "Through its 6 As, each Ca shares edges with 12 Ca, and corners with 6 Ca (Ca–As–Ca 170 to 172°).", "Learned potentials relaxed some other structures of this formula and put them higher, and DFT didn't calculate them, so one may still be lower. The nearest are in space groups P6_3/mmc and Pbcn, and are estimated to lie about 40 and 400 meV per atom higher.", "The relaxed crystal is itself among the listed phases, one from the Materials Project, and the Materials Project or the COD lists a sample in its space group.", "No moments survive from a start with parallel spins.", "The band gap is indirect, from Γ to A. The least direct gap lies at A.", "In r²SCAN+rVV10, a gap as narrow as this crystal's is often half the real one, or less."]}, "run_times": {"relaxation_and_ground_state": ["r²SCAN+rVV10 single point, 4 runs (12 atoms): from 10 s (80 k-points, light settings) to 16 s (80 k-points, spin-polarised, light settings) on 4 vCPUs, summing to 54 s.", "r²SCAN+rVV10 relaxation (12 atoms, 175 k-points, 5 steps): 23 s on 4 vCPUs (Intel Xeon 6975P-C).", "r²SCAN+rVV10 single point with band energies, 3 runs (12 atoms, 96 k-points): from 13 s (bands at 12 k-points) to 30 s (bands at 65 k-points) on 4 vCPUs, summing to 63 s.", "Together these used 9.3 vCPU-minutes."]}}